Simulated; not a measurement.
{"formula": "Ga2Al2Sn", "space_group": "P4/mbm", "property": "electric field gradients and quadrupole couplings", "method": {"name": "r²SCAN", "program": "dft", "known_error": "In our tests on 74 crystals, 83 quadrupole couplings of various elements lay typically 10% from the measured ones, and within 25% four times in five, though small ones can be far off."}, "notes": ["The gradients are for atoms at rest. Vzz is the tensor's principal value of largest size. A coupling is the size of eQVzz/h, for the isotope's tabulated quadrupole moment Q (Stone, IAEA, INDC(NDS)-0833, 2021).", "Spin–orbit coupling is left out, which can move the gradients at and beside Sn. In our tests it moved some heavy elements' by next to nothing, and Bi's in Bi₂Se₃ by over half.", "The remaining notes are on the crystal's structure and ground state.", "r²SCAN puts grey tin, the reference for Sn, about 0.1 eV per atom too far below white tin, the metal (against the real difference in Mehl et al., arXiv:2010.07168). So a metal's formation energy can be about 0.1 eV too high for each Sn atom, as our fit to measured intermetallics also finds, with a wide scatter. That changes its energy above the hull only where elemental Sn is a competing phase."], "caution": "Some of these results are doubtful; see the notes after them.", "values": {"sites": {"Ga": {"Vzz_1e21_V_per_m2": -5.4, "asymmetry": 0.17, "isotope": "69Ga", "quadrupole_coupling_size_MHz": 22.3, "highest_NQR_line_MHz": 11.2}, "Al": {"Vzz_1e21_V_per_m2": -0.56, "asymmetry": 0.66, "Vzz_axis": "at right angles to c (towards a neighbouring Al)", "isotope": "27Al", "quadrupole_coupling_size_MHz": 1.97, "highest_NQR_line_MHz": 0.552}, "Sn": {"Vzz_1e21_V_per_m2": -6.06, "asymmetry": 0.0}}}, "structure": {"cell": {"a": 7.943, "c": 3.027}, "sites": [["Ga", "4g", 0.1662, 0.6662, 0], ["Al", "4h", 0.3708, 0.8708, 0.5], ["Sn", "2b", 0, 0, 0.5]], "relaxed_in": "r²SCAN", "starting_structure": "a calculated one from the Alexandria database"}, "ground_state": {"method": "r²SCAN", "program": "dft", "energy_above_hull_meV_per_atom": 157, "magnetic_order": "none"}, "notes_on_the_results": {"notes": ["At Al, a coarser mesh of k-points changes the gradient by 5%.", "By Löwdin's projections, Al's p orbital along the axis of Vzz holds 0.65 electrons, and the two across it 0.64 each on average. These counts move charge from anions to cations, so they compare only between sites with like neighbours, and to about 0.03 electron. In our tests an imbalance of under 0.2 electron followed the gradient poorly.", "At Ga and Sn, a coarser mesh of k-points may change the gradient by up to a quarter, or by 0.04 × 10²¹ V/m² where it is small."]}, "run_times": {"this_property": ["r²SCAN single point with electric field gradients (10 atoms, 2,160 k-points): 24 s on 16 vCPUs (Intel Xeon).", "r²SCAN single point with electric field gradients (10 atoms, 960 k-points): 28 s on 4 vCPUs (Intel Xeon).", "r²SCAN single point (10 atoms, 450 k-points): 19 s on 4 vCPUs (Intel Xeon).", "Together these used 9.5 vCPU-minutes."]}}